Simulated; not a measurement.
{"formula": "Ba3Rh4Sn4", "space_group": "I-43m", "property": "orbital make-up of the electronic states", "method": {"name": "r²SCAN, with Löwdin's projections of the states", "program": "our DFT code", "known_error": "In our tests on 61 crystals, our DFT code and VASP agreed within 0.05 eV on a centre and 1 point on a share nine times in ten, but another choice of orbitals often changes a share by 10 to 60% of itself, and typically moves a centre by 0.1 eV, or by 0.3 for an early metal's d and 0.7 for a metal's p."}, "notes": ["Our DFT code projects the states on free atoms' orbitals, made orthogonal by Löwdin's method, and our own script averages over energy, so counts and shares are approximate.", "A shell's centre is the mean energy of the middle 80% of its filled states, over all its element's atoms, and its marks are the means around their 10% and 90% points. Its count includes its share of the bonds, so a formally empty shell has one too.", "Energies are from the Fermi level, and states are counted down to −12 eV, or −17 for Ba 5p, Sn 5s and Sn 5p. A shell may have gaps between its marks, so its centre is a mean and needn't be a level. Weight in a distant band can pull a mark far out, and the centre too.", "Densities of states are of both spins, and are converged to about 5%, except beside narrow peaks and in dips. Those at the Fermi level are averaged over about 0.1 eV, so beside a steep edge they take in its tail.", "The rest of the states lies in shells that aren't named, such as most elements' outer s, or in no orbital, as between the atoms. Most metals' empty p shells aren't projected on, so their neighbours' counts and shares take in part of that weight.", "The empty d shell of Ba is projected on for the shares, and not for the counts.", "The d shell of Ba is wide enough to take in part of the neighbours' states, so its weight at the Fermi level can be too high.", "These states are calculated without spin–orbit coupling, which would split Ba 5p and Sn 5p."], "structure": {"cell": {"a": 8.261}, "sites": [["Ba", "6b", 0, 0.5, 0.5], ["Rh", "8c", 0.1239, 0.1239, 0.1239], ["Sn", "8c", 0.3094, 0.3094, 0.3094]], "relaxed_in": "r²SCAN", "starting_structure": "a calculated one, made by putting other elements into a structure from the Materials Project or the Crystallography Open Database and relaxing it with the learned potential PET-OMat"}, "values": {"filled_shells": {"Ba 5p": {"electrons_per_atom": 5.9, "centre_eV": -13.69, "lower_mark_eV": -14.0, "upper_mark_eV": -13.0}, "Rh 4d": {"electrons_per_atom": 8.5, "centre_eV": -2.23, "lower_mark_eV": -3.7, "upper_mark_eV": -0.9}, "Sn 5s": {"electrons_per_atom": 1.6, "centre_eV": -7.42, "lower_mark_eV": -8.2, "upper_mark_eV": -4.0}, "Sn 5p": {"electrons_per_atom": 3.1, "centre_eV": -2.37, "lower_mark_eV": -4.8, "upper_mark_eV": -0.4}}, "states_at_the_fermi_level_per_eV_per_atom": 0.51, "mean_states_per_eV_per_atom_in_ranges_from_the_fermi_level": {"−1.5 to 0 eV": 0.86, "−0.3 to 0 eV": 0.74, "0 to 0.3 eV": 0.33, "0 to 1.5 eV": 0.48}, "shares_at_the_fermi_level_percent": {"Rh 4d": 39, "Sn 5p": 28, "Ba 5d": 22, "Sn 5s": 4, "the rest": 7}, "states_at_the_fermi_level_per_eV_per_atom_of_its_element": {"Ba 5d": 0.41, "Rh 4d": 0.55, "Sn 5s": 0.055, "Sn 5p": 0.39}}, "ground_state": {"method": "r²SCAN", "program": "our DFT code", "energy_above_hull_meV_per_atom": 3, "magnetic_order": "none"}, "notes_on_the_results": {"notes": ["Within 1.5 eV of the Fermi level the density of states, per eV and atom and averaged over about 0.1 eV, is highest (2.26) at −1.45 eV. It stays above half of that from −1.88 to −1.27 eV, which reaches beyond those 1.5 eV. Within 1.5 eV of the Fermi level it is lowest (0.17) at +0.55 eV."]}, "run_times": {"this_property": ["Our DFT code, r²SCAN single point with density of states, 2 runs (11 atoms, 6×6×6 k-mesh, 11×11×11 k-mesh for the density of states): 22 to 26 s each on 16 vCPUs (AMD EPYC).", "Of these, the runs added for the analysis of the shells (methods run: r²SCAN) used 5.9 vCPU-minutes.", "Of these, the runs added for the analysis of the Fermi level (methods run: r²SCAN) used 6.9 vCPU-minutes.", "A calculation may also rest on runs that weren't added for it."]}}